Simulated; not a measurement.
{"material": "amorphous Sb₂₉As₁₈Te₅₃", "family": "selector and phase-change alloys", "design": {"base": "Te", "second": "Sb", "second_percent": 29, "third": "As", "third_percent": 18, "fourth": null, "fourth_percent": 0}, "nominal_atomic_percent": {"As": 18.0, "Sb": 29.0, "Te": 53.0}, "method": "A learned potential (a NEP) cooled 6 melts of about 100 atoms (starting temperature 1200 K) at 0.7 to 2.1 K/ps, under 0.3 GPa, and another, PET-MAD, annealed them. r²SCAN+rVV10 then relaxed each glass's atoms and volume at 0 K. The melts were cooled under a load, which was chosen to bring six trial glasses near their measured densities. So fast a quench leaves more disorder than a real glass has, and the composition may really crystallise or unmix. The cells were relaxed in r²SCAN+rVV10 at one k-point, without spin, first by VASP and then more tightly by our DFT code, which moved a cell's atoms by up to 0.99 Å. The density, the neighbours, the spectrum and HSE06's levels are our DFT code's, of the cells as it left them. The moduli, the formation energy and any dielectric constant are VASP's, of the cells as VASP had left them. A cell counts as relaxed if no force is over 0.15 eV/Å. A learned potential proposes how the ions follow a strain or a field, and directions in which it slides are pinned. That can leave one cell's modulus a fifth too high. The moduli are Voigt's averages, an upper bound. Neighbours are counted within 0.4 Å of the sum of their covalent radii but not across four-membered rings, and their means are over the atoms. The mean bond length averages each kind of bond's median. The formation energy is from the elements' crystals and molecules, whose runs had their own cutoff and k-meshes, with no correction. The electrons' responses are plain r²SCAN's. The spectrum is our DFT code's, of independent electrons on a 2×2×2 mesh, with the empty bands raised by HSE06's shift. Tauc's line is fitted where α is 100,000 to 400,000 per cm. The index is at 1550 nm, from that spectrum alone. The index leaves out the defects' absorption, below the Tauc gap or under 0.25 eV in r²SCAN. From that cut up to the foot of the range of Tauc's fit, or to 0.2 eV above the cut if that is higher, ε₂ is capped by a curve of Tauc's form, (1 − cut/E)², which is scaled to meet the spectrum there, so that ε₂ falls to zero with no step. That shape is a choice. The index's standard error holds the cut and the cap still. A nearly gapless cell's index can be a fifth from the others'. The gap between a cell's HSE06 levels is left out where its gap at Γ in r²SCAN+rVV10 is under 0.25 eV, as such a cell may have a lower state with spin.", "check_against_measurements": {"summary": "Against measurements on chalcogenide films and glasses, this method's mean error, and its root-mean-square error in a change, were: density 3% low and 4% (32 cases, and 1 with no value); Young's modulus 14% low and 20% (32 cases); index 7% high and 11% (18 cases); dielectric constant κ 4% high and 24% (8 cases, and 2 with no value); Tauc gap 22% low and 29% (27 cases). Over amorphous materials of all sorts, they were 1% high and 2% for 50 bond lengths, and 1% high and 13% for 53 coordination numbers. Between like materials the Tauc gap did no better than predicting no change. There were too few cases to judge dielectric constant κ. No formation energy or thermal conductivity was compared. The check didn't have the cap on the spectrum, or our DFT code's relaxation, spectra and levels, so the errors with those are untested.", "properties": {"density": {"bar": "met", "least_change_taken_as_resolved": "10%"}, "Young's modulus": {"bar": "missed, with an error in a change of 20%, against a bar of 13% and 44% for predicting no change", "least_change_taken_as_resolved": "22%"}, "refractive index": {"bar": "missed, with an error in a change of 11%, against a bar of 3.5% and 22% for predicting no change", "least_change_taken_as_resolved": "13%"}, "mean bond length": {"bar": "missed, with an error in a change of 2.7% among films, against a bar of 2% and 22% for predicting no change", "least_change_taken_as_resolved": "4%"}, "mean coordination number": {"bar": "missed, with an error in a change of 13% (15% among films), against a bar of 10% and 69% for predicting no change", "least_change_taken_as_resolved": "17%"}}, "failed": {"Tauc gap, between like materials": "an error in a change of 29%, against a bar of 9% and 24% for predicting no change"}}, "density_g_per_cm3": {"mean": 5.788, "standard_error": 0.019, "cells": 6}, "youngs_modulus_gpa": null, "refractive_index": {"mean": 4.986, "standard_error": 0.08, "cells": 6}, "tauc_gap_ev": {"mean": 0.653, "standard_error": 0.039, "cells": 6}, "mean_coordination": {"mean": 2.627, "standard_error": 0.038, "cells": 6}, "mean_bond_length_angstrom": {"mean": 2.796, "standard_error": 0.007, "cells": 6}, "formation_energy_ev_per_atom": {"mean": 0.041, "standard_error": 0.002, "cells": 6}, "reuss_lower_bound_on_youngs_modulus_gpa": null, "neighbours": {"As": {"As": {"number": 1.056, "median_distance_angstrom": 2.49}, "Sb": {"number": 0.796, "median_distance_angstrom": 2.718}, "Te": {"number": 1.213, "median_distance_angstrom": 2.644}}, "Sb": {"As": {"number": 0.494, "median_distance_angstrom": 2.718}, "Sb": {"number": 0.092, "median_distance_angstrom": 2.922}, "Te": {"number": 2.661, "median_distance_angstrom": 2.888}}, "Te": {"As": {"number": 0.412, "median_distance_angstrom": 2.644}, "Sb": {"number": 1.456, "median_distance_angstrom": 2.888}, "Te": {"number": 0.27, "median_distance_angstrom": 2.82}}}, "spectrum": {"note": "Near and below the gap it includes the defect states that so fast a quench leaves. There one cell's transition can dominate, and so coarse a mesh can exaggerate it.", "photon_energy_ev": [0.2, 0.7, 1.2, 1.7, 2.2, 2.7, 3.2, 3.7], "epsilon_2": [0.0, 4.654, 10.336, 19.242, 22.807, 21.779, 18.404, 14.766]}, "each_cells_hse06_gap_between_levels_at_gamma_ev": null, "hse06_shift_of_the_spectrum_ev": 0.25, "each_cells_refractive_index": [5.204, 4.922, 4.744, 5.16, 4.784, 5.092], "notes_on_the_results": {"why_null": "Values of each_cells_hse06_gap_between_levels_at_gamma_ev, youngs_modulus_gpa and reuss_lower_bound_on_youngs_modulus_gpa that aren't known to be sound are left out.", "remarks": ["2 of the 6 melts showed Bragg peaks at first, and ended amorphous only when cooled again, faster.", "Cell 1 gave no response to a field. As VASP had left it, its Born charges missed their sum rule by over 0.1 e an atom, as a stalled run's can, and it is left out.", "Cell 2 gave no response to a field. As VASP had left it, its gap in r²SCAN is under 0.25 eV, which is too narrow for a finite field.", "Cell 3 gave no response to a field. As VASP had left it, its gap in r²SCAN is under 0.25 eV, which is too narrow for a finite field.", "Cell 4 gave no response to a field. As VASP had left it, its gap in r²SCAN is under 0.25 eV, which is too narrow for a finite field.", "HSE06's highest filled and lowest empty levels at Γ may be a defect's.", "HSE06's shift is how much further apart it puts the six levels on each side of the gap, on average, than r²SCAN does.", "Tauc's line is fitted to the cells' mean r²SCAN spectrum of independent electrons, raised by HSE06's shift, where α is 100,000 to 400,000 cm⁻¹.", "The cells that have a spectrum have a mean density of 5.788 g/cm³.", "These cells' mean spectrum absorbs at the index's wavelength (α is about 40,000 cm⁻¹, before any cap), so that figure is the real part.", "The index depends on the place and the shape of its cut. With a linear ramp from 0.2 eV below the cut to 0.2 eV above it, in place of the cap, it would be 4.965."]}, "run_times": ["melt and quench on a learned NEP in LAMMPS, and an anneal on PET-MAD-S 1.6, 6 runs (98 to 102 atoms): 1,042 to 1,335 s each on 4 vCPUs (AMD EPYC).", "r²SCAN+rVV10 relaxation in our DFT code, 6 runs (98 to 102 atoms): 77 to 516 s each on 8 vCPUs (AMD EPYC, Intel Xeon).", "r²SCAN optical spectrum and HSE06 levels in our DFT code, 6 runs (98 to 102 atoms): 109 to 219 s each on 16 vCPUs (AMD EPYC)."]}